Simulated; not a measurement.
{"step": "CH3CH2CH3* → CH3CHCH3* + H*", "face": "W(110)", "about": "Part of a network of reactions for the thermal atomic layer deposition of W on itself. The slab was cut from the crystal at rev-vdW-DF2's lattice (a = 3.172 Å), and is 6.7 Å thick, with its lowest 50% of atoms held. In rev-vdW-DF2's tests of this slab with Cl, CO and an adatom, a finer k-mesh than the energies' moved an energy of adsorption by up to 0.04 eV (2.1%), a wider cell (where the site was the same) by 0.010 eV (0.5%), and more held layers by 0.02 eV (0.8%), where the percentages are of those energies' mean size.", "method": "Plane-wave PAW DFT in our DFT code. rev-vdW-DF2 made the structures and vibrations, from starts that learned potentials proposed, and r²SCAN+rVV10, optB88-vdW and RPBE are single points on those structures. optB88-vdW is close kin to rev-vdW-DF2, so their agreement shows little, and RPBE has no dispersion, so it binds large fragments too weakly. A star marks what is adsorbed. Each fragment is alone in its cell on a clean face, where a film that grows is crowded and rough. Energies are electronic, with no zero-point energy unless they say so. The slab is W64, with its lowest 32 atoms held, in a cell of 1.14 nm² by 25 Å, with a dipole correction. Its k-mesh is 3×3 for structures and 3×3 for energies, which are extrapolated from a Gaussian smearing of 0.2 eV. Each energy had a search for lower electronic states. rev-vdW-DF2's also tested for a magnet, and the other methods have spin only where it found one. Wavenumbers are with the slab held still, so by the reduced mass the stretch of a bond to one of its atoms is too low, by up to about half where that atom is much the lighter. Reactants and products are each at their lowest found, and apart, from runs that aren't among those timed here. Free molecules and solids were relaxed in rev-vdW-DF2 too, in cells and meshes of their own, and each method has one cutoff for them and the slab. Atoms count as bonded within 1.22 times the sum of their covalent radii plus 0.1 Å, and hollows of different stacking aren't told apart.", "search": "The learned potential PET-MAD began 18 scans and 40 guesses with the bonds half made, and refined the lowest, which it also tried at 24 other places. Another learned potential climbed from 32 copies of the lowest tops. DFT tried 3 of the lowest paths, and a lower one may exist. Moves between sites and conformers are taken to be faster than the step. One calculator jumped between all these structures, which is the likely cause of any warning on its trajectory's energy.", "known_errors": ["Against 15 barriers of small molecules on Ru, Rh, Ir and NiAl, derived from measurements (three are those of functionals that match molecular beams, one of them RPBE), the mean absolute error was 0.41 eV (46% of the mean size) in rev-vdW-DF2, 0.50 (55%) in r²SCAN+rVV10, 0.35 (39%) in optB88-vdW and 0.16 (18%) in RPBE. On average rev-vdW-DF2 put the 7 from the gas 0.56 eV (77%) too low, the 5 splittings on the surface 0.29 eV (31%) too low and the 3 recombinations 0.28 eV (22%) too high. In rev-vdW-DF2, 29 differences between them of over 0.2 eV (0.87 on average) were 58% off, and 86% had the right sign. So rev-vdW-DF2 missed our pass mark (0.2 eV and 25%, with differences under 50% off and 85% right in sign). RPBE met it. Trends between faces are barely tested. No measured case had a halogen, a precursor or a large ligand, or was on Mo or a silicide.", "A random 162 steps were searched again on PET-MAD alone, about three times as hard and from another seed. In rev-vdW-DF2 its top was over 0.1 eV lower (about 14% of a typical barrier) in 24, and that much higher in 11. Only 10 of the lower ones were converged saddles that lead to the products, and those were at most 0.5 eV lower.", "As a test of the program alone, VASP made r²SCAN+rVV10 single points on the same structures for 1099 steps of smaller fragments without spin. Its barriers differed from our DFT code's by a mean 0.004 eV (0.6% of their mean size), and by at most 0.03."], "outcome": "The top is a saddle that was converged on DFT's forces, with a negative curvature along its mode. DFT relaxations from its two sides gave the structures before and after it. Those could stop at 0.05 eV/Å, so either may be a shelf and no true minimum.", "top_above_the_reactants_eV": {"rev-vdW-DF2": 0.61, "r²SCAN+rVV10": 0.59, "optB88-vdW": 0.7, "RPBE": 0.86, "range": "0.27 eV, 39% of their mean size (0.11 eV without RPBE)"}, "top_above_the_free_molecule_eV": {"rev-vdW-DF2": 0.23, "r²SCAN+rVV10": 0.12, "optB88-vdW": 0.26, "RPBE": 1.1, "range": "0.98 eV, 229% of their mean size (0.14 eV without RPBE)", "signs": "agree"}, "reaction_energy_eV": {"rev-vdW-DF2": -0.45, "r²SCAN+rVV10": -0.65, "optB88-vdW": -0.31, "RPBE": -0.04, "range": "0.61 eV, 168% of their mean size (0.34 eV without RPBE)", "signs": "agree"}, "rates": {"about": "By transition-state theory, at kT/h over the highest in free energy of the top and the two sides, with no tunnelling, diffusion or count of equivalent paths. Where two fragments meet, a constant is per site, and is to be multiplied by both coverages. The adsorbate's atoms vibrate harmonically on a rigid slab, with imaginary modes and those under 50 cm⁻¹ raised to that, which understates the entropy of what is loosely bound.", "°C": [200, 300, 400], "forward": {"rev-vdW-DF2_zero_point_change_to_the_top_eV": -0.16, "rev-vdW-DF2_prefactor_over_the_top_at_300_°C_per_s": "1.1e+12", "log10_rate_constant_per_s": {"rev-vdW-DF2": [7.3, 8.1, 8.8], "r²SCAN+rVV10": [7.4, 8.3, 8.9], "optB88-vdW": [6.3, 7.3, 8.1], "RPBE": [4.5, 5.9, 6.9], "range": [2.9, 2.4, 2.0], "range_without_RPBE": [1.1, 1.0, 0.8]}}, "backward": {"rev-vdW-DF2_zero_point_change_to_the_top_eV": -0.01, "rev-vdW-DF2_prefactor_over_the_top_at_300_°C_per_s": "4.8e+13", "log10_rate_constant_per_s": {"rev-vdW-DF2": [2.5, 4.5, 5.9], "r²SCAN+rVV10": [0.5, 2.9, 4.6], "optB88-vdW": [2.9, 4.9, 6.2], "RPBE": [4.1, 5.9, 7.1], "range": [3.6, 3.0, 2.5], "range_without_RPBE": [2.4, 2.0, 1.6]}}, "from_the_gas": {"about": "Of an ideal gas that is trapped at every collision, and then either leaves or takes this step, on 15 sites a nm².", "collisions_per_site_and_s_at_10_Pa": [12000.0, 11000.0, 10000.0], "log10_chance_per_collision": {"rev-vdW-DF2": [-4.2, -3.9, -3.7], "r²SCAN+rVV10": [-3.1, -3.0, -2.9], "optB88-vdW": [-4.6, -4.2, -3.9], "RPBE": [-13.5, -11.6, -10.2], "range": [10.4, 8.6, 7.3], "range_without_RPBE": [1.5, 1.2, 1.0]}}}, "in_rev-vdW-DF2": {"apart": {"CH3CH2CH3*": "no bond to the slab", "CH3CHCH3*": "C to 2 W; H to 1 W", "H*": "H to 3 W"}, "along_the_path": {"before": {"eV_against_the_top_on_the_structures_mesh": -0.6, "parting_C5–H6_Å": 1.13, "bonded": "no bond to the slab"}, "top": {"eV_against_the_top_on_the_structures_mesh": 0.0, "parting_C5–H6_Å": 1.57, "bonded": "C to 1 W; H to 2 W"}, "after": {"eV_against_the_top_on_the_structures_mesh": -1.09, "parting_C5–H6_Å": 2.94, "bonded": "C to 2 W; H to 3 W; H to 1 W"}}, "at_the_top": {"bonds_to_the_slab_Å": {"C5–W(s)": [2.41], "H6–W(s)": [1.82, 2.11]}, "own_bonds_Å": {"C1–C5": 1.52, "C5–C8": 1.52}, "bader_charge_e": -0.37, "bader_charges_e": {"C1": 0.02, "C5": -0.2, "C8": 0.02}, "work_function_eV": {"clean": 5.02, "with_it": 4.55}, "d_band_centre_of_the_bonded_atoms_when_clean_eV": 0.0, "largest_move_of_a_slab_atom_Å": 0.14, "wavenumbers_cm-1": "934i 33 72 82 177 202 208 240 359 401 613 808 856 886 930 1067 1086 1144 1248 1338 1357 1393 1415 1424 1428 1706 2829 2844 2902 2929 2963 2966 2973", "structure_Å": "C1 0.00 0.00 3.13; H2 0.27 0.92 2.58; H3 -1.10 -0.07 3.13; H4 0.33 0.15 4.18; C5 0.64 -1.24 2.54; H6 -0.44 -1.56 1.45; H7 1.73 -1.08 2.43; C8 0.37 -2.50 3.34; H9 0.92 -3.37 2.93; H10 -0.70 -2.75 3.35; H11 0.69 -2.36 4.39; W(s) 0.80 -1.37 0.13; W(s) -1.95 -1.36 -0.02"}}, "notes": ["In RPBE the reactant lies above the free molecule at this structure, so that method's rates here mean little.", "No barrier was sought between the gas and its adsorbed state."], "run_times": ["a search for a fragment's poses with the learned potential PET-MAD (75 atoms): 293 s on 16 vCPUs (AMD EPYC).", "a search for a step's saddles with the learned potential PET-MAD (75 atoms): 774 s on 16 vCPUs (Intel Xeon).", "rev-vdW-DF2 search for a saddle and its ends in our DFT code, with the learned potential PET-MAD choosing the steps (75 atoms): 4,753 s on 16 vCPUs (Intel Xeon).", "rev-vdW-DF2 relaxation of a slab in our DFT code (64 atoms): 78 s on 16 vCPUs (Intel Xeon).", "rev-vdW-DF2 single point on a slab in our DFT code, with a search for lower electronic states, 3 runs (64 to 75 atoms): 122 to 602 s each on 16 vCPUs (AMD EPYC, Intel Xeon).", "r²SCAN+rVV10 single point on a slab in our DFT code, with a search for lower electronic states, 2 runs (64 to 75 atoms): 151 to 225 s each on 16 vCPUs (AMD EPYC).", "optB88-vdW single point on a slab in our DFT code, with a search for lower electronic states, 2 runs (64 to 75 atoms): 45 to 253 s each on 16 vCPUs (AMD EPYC, Intel Xeon).", "RPBE single point on a slab in our DFT code, with a search for lower electronic states, 2 runs (64 to 75 atoms): 29 to 66 s each on 16 vCPUs (AMD EPYC).", "searches for saddles and their ends with a learned potential, and not DFT (75 atoms): 18 s on one shared H100.", "rev-vdW-DF2 force constants of an adsorbate by finite differences in our DFT code, 2 runs (75 atoms): 1,003 to 1,269 s each on 16 vCPUs (AMD EPYC)."]}